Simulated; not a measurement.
{"formula": "Cd2ZnTe2Se", "space_group": "Cmc2_1", "property": "electric field gradients and quadrupole couplings", "method": {"name": "r²SCAN+rVV10", "program": "dft", "known_error": "In our tests on 74 crystals, 83 quadrupole couplings of various elements lay typically 10% from the measured ones, and within 25% four times in five, though small ones can be far off."}, "notes": ["The gradients are for atoms at rest. Vzz is the tensor's principal value of largest size. A coupling is the size of eQVzz/h, for the isotope's tabulated quadrupole moment Q (Stone, IAEA, INDC(NDS)-0833, 2021).", "Spin–orbit coupling is left out, which can move the gradients at and beside Te. In our tests it moved some heavy elements' by next to nothing, and Bi's in Bi₂Se₃ by over half.", "The remaining notes are on the crystal's structure and ground state.", "The gap in r²SCAN+rVV10 is typically 20 to 30% too narrow, by our tests.", "With spin–orbit coupling a gap in r²SCAN+rVV10 is usually too narrow, so it needn't be nearer the real one than the gap without."], "structure": {"cell": {"a": 13.295, "b": 7.591, "c": 7.157}, "sites": [["Cd", "8b", 0.1565, 0.1777, 0], ["Zn", "4a", 0, 0.3557, 0.477], ["Te", "8b", 0.1563, 0.1799, 0.6062], ["Se", "4a", 0, 0.3558, 0.1319]], "relaxed_in": "r²SCAN+rVV10", "starting_structure": "a calculated one from the Alexandria database"}, "values": {"sites": {"Cd": {"Vzz_1e21_V_per_m2": -1.09, "asymmetry": 0.35}, "Zn": {"Vzz_1e21_V_per_m2": -1.01, "asymmetry": 0.24, "Vzz_axis": "at 28° to its shortest bond (to Se)", "isotope": "67Zn", "quadrupole_coupling_size_MHz": 2.99, "highest_NQR_line_MHz": 0.887}, "Te": {"Vzz_1e21_V_per_m2": -1.51, "asymmetry": 0.53}, "Se": {"Vzz_1e21_V_per_m2": 3.03, "asymmetry": 0.24}}}, "ground_state": {"method": "r²SCAN+rVV10", "program": "dft", "energy_above_hull_meV_per_atom": 30, "magnetic_order": "none"}, "run_times": {"this_property": ["r²SCAN+rVV10 single point with electric field gradients (12 atoms, 120 k-points): 35 s on 4 vCPUs (AMD EPYC)."]}}